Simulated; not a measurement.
{"formula": "CuMnCr4Se8", "space_group": "F-43m", "property": "surface energy and work function", "of": {"face": "(1 1 1)", "terminations": ["half a plane of Cr, with Cu at 0.72 Å beneath it as cut", "half a plane of Cr, with Mn at 0.80 Å beneath it as cut"]}, "method": {"name": "r²SCAN on a slab", "program": "dft", "known_error": "In our r²SCAN tests on four faces of Fe and Ni, work functions were 0.25 to 1.0 eV too low, and Fe's mean surface energy matched measurement; other magnets' are untested."}, "notes": ["The slab was started in the crystal's magnetic order, and no other was tried at the face.", "The surface stress is rough: in our test on one face of a metal, it went from 0.8 to 1.9 N/m with the mesh and the thickness.", "The moments are sizes, for each element's outermost atoms, however deep those lie. Each is within a sphere whose radius is about 0.4 of its atom's shortest bond, so a change in that bond at the face changes the value by that alone.", "The cut leaves half of one plane on each side, and a face that ends in a whole plane can have very different values.", "The cut breaks 6.3 Cr–Se (2.53 to 2.55 Å), 2.1 Cu–Se (2.41 Å) and 2.1 Mn–Se (2.46 Å) bonds per nm², for the two new faces together.", "The slab's two sides differ, so its energy and stress are their means, and any pair of numbers is in the order of the terminations.", "The slab is bare and stoichiometric. A learned potential (PET-OMat) chose its cut and starting positions, from which r²SCAN relaxed it, with its middle held. A reconstruction may have been missed, and no other thickness was tried.", "The remaining notes are on the crystal's structure and ground state.", "Without a U, r²SCAN can turn an insulating sulfide or selenide with moments into a metal, as r²SCAN did GaV₄S₈ in our tests, though most such metals had no gap in HSE06 either.", "r²SCAN can give a metal moments that are too large, or that the real one lacks, and can choose the wrong order."], "caution": "Some of these results are doubtful; see the notes after them.", "structure": {"cell": {"a": 10.514}, "sites": [["Cu", "4a", 0, 0, 0], ["Mn", "4c", 0.25, 0.25, 0.25], ["Cr", "16e", 0.6271, 0.6271, 0.6271], ["Se", "16e", 0.3851, 0.3851, 0.3851], ["Se", "16e", 0.8675, 0.8675, 0.8675]], "relaxed_in": "r²SCAN", "starting_structure": "a guess, made by putting other elements into another crystal's structure, and relaxing or resizing it with learned potentials", "slab": {"atoms": 56, "thickness_A": 12.1, "surface_cell": {"a": 7.43, "b": 12.88, "gamma": 90.0}}}, "values": {"mean_surface_energy_J_per_m2": 0.7, "work_function_eV": [4.89, 5.14], "mean_tensile_surface_stress_averaged_over_directions_N_per_m": 0.2, "outer_atoms_move_out_from_slab_middle_A": [{"Cr": -0.3}, {"Cr": -0.46}], "moment_within_spheres_of_topmost_atoms_μB": [{"Cr": 3.28, "Mn": 4.09}, {"Cr": 3.42, "Mn": 4.03}], "their_moment_within_spheres_in_the_crystal_μB": [{"Cr": 2.97, "Mn": 4.1}, {"Cr": 2.97, "Mn": 4.1}]}, "ground_state": {"method": "r²SCAN", "program": "dft", "energy_above_hull_meV_per_atom": 1, "magnetic_order": "ferromagnetic"}, "notes_on_the_results": {"notes": ["Relaxing forms new Cu–Mn bonds of 2.58 Å.", "It moves Mn atoms by up to 2.0 Å, so the values are of a face that has rearranged, and may no longer end as it was cut.", "Another cut of this face gives 0.69 J/m², as the mean of its two sides.", "The remaining notes are on the crystal's structure and ground state.", "The Mn ions lie on a symmetry axis and, by a rough count from the net moment, may have their d level partly filled, and no run started from a Jahn–Teller distortion that alternates from ion to ion. So r²SCAN could have missed a gap that needs such a distortion, or an order of the orbitals or charges.", "The ground state's Fermi level lies about 0.5 eV below a gap of about 0.5 eV, with 1 hole between them for every 14 atoms."]}, "run_times": {"this_property": ["The learned potential PET-OMat, first guess at the structure, which DFT may not use (14 atoms): 12 s on 4 vCPUs (AMD EPYC).", "The learned potential PET-OMat, screening and relaxations of candidate slabs, 3 runs (at most 96 atoms): from 65 s (1 face) to 3.0 min (7 faces) on 16 vCPUs (Intel Xeon), summing to 6.0 min.", "r²SCAN relaxation in a fixed cell, 5 runs (spin-polarised, cell with vacuum): from 31 s (28 atoms, 25 k-points, 4 steps) to 13 min (56 atoms, 15 k-points, 5 steps) on 16 vCPUs, summing to 29 min.", "r²SCAN single point, 10 runs (spin-polarised): from 1.7 min (28 atoms, 64 k-points, cell with vacuum) to 12 min (56 atoms, 40 k-points, cell with vacuum) on 16 vCPUs, summing to 53 min.", "Together these used 24 vCPU-hours.", "These runs were for 5 cuts of its faces together."]}}